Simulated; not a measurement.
{"material": "amorphous SiO₂/largely crystalline HfO₂ with an oxide layer of 75% Ta and 25% Li", "family": "dipole layers between amorphous silica and largely crystalline hafnia", "design": {"dopant": "Li", "codopant": "Ta", "share": 75}, "added_cations_1e14_per_cm2": {"Li": 1.81, "Ta": 5.44}, "method": "Learned potentials made this structure. NEP89 quenched the two films, and PET-MAD relaxed them, and then, with every mass set to 25 u, melted the middle of the stack at 5000 K, held it at 3200 K for 4.5 ps, cooled it to 1400 K in 9 ps and then to 100 K, and relaxed it. r²SCAN at 500 eV (PAW, Γ point, dipole correction) then relaxed it for up to 12 steps, towards 0.12 eV/Å. Atoms tagged 0 stayed where the potentials put them, and those tagged 2 moved as one body. The undoped stacks' and crystalline oxides' values were calculated beforehand in the DFT code, with the same PAW files. A threshold shift is the vacuum step of a blank, which is the same stack with a layer of HfO₂, less this stack's.", "check_against_measurements": "This method missed its check: for six elements, differences between mean shifts were 0.32 V off, where 0.25 was allowed and predicting no change gives 0.44. That supports a large change's direction, and not its size. The other quantities are unchecked. No measured shift was compared for Li.", "limits": "There is no silicon channel, gate metal or fixed charge, and the layer was put at the interface by hand. The potentials have no explicit long-range electrostatics. PET-MAD's energies favour large dipoles more than r²SCAN's do, so it probably exaggerates differences between layers. The slab's free faces can set its gap. The melt's height is fixed by an assumed volume for each oxide, which the added thickness mostly repeats.", "note": "This is one small glass. Its step scatters from glass to glass by 0.6 to 1.2 V, depending on the layer, so only the mean of many is a prediction. A state's shares are as the DFT code divides it among the atoms, and another division would give other shares.", "zero_of_the_shifts": "The blank only adds HfO₂ to HfO₂, which should shift nothing, yet its vacuum step lies 0.26 ± 0.05 V from that of the stack with no layer, for an unknown cause. So the zero of these shifts is unsure by about that much, and those from the blank were mostly more negative than the measured ones.", "threshold_shift_of_all_cells_V": {"mean": -0.517, "standard_error": 0.08, "cells": 126, "mean_from_the_stack_with_no_layer": -0.257}, "r2SCAN": {"vacuum_step_hafnia_less_silica_eV": 0.115, "slab_gap_eV": 3.682, "highest_filled_state_shares": {"O": 0.96, "Si": 0.0, "Hf": 0.04, "Li": 0.0, "Ta": 0.0}, "lowest_empty_state_shares": {"O": 0.37, "Si": 0.0, "Hf": 0.1, "Li": 0.0, "Ta": 0.53}, "threshold_shift_V": -1.759, "largest_force_left_eV_per_angstrom": 0.082, "dopants": {"Li": {"effective_coordination_number": 3.49, "oxygen_bond_angstrom": 1.983, "share_of_its_oxygens_on_Si": 0.14, "share_of_its_oxygens_on_Hf": 0.43}, "Ta": {"effective_coordination_number": 4.5, "oxygen_bond_angstrom": 1.912, "share_of_its_oxygens_on_Si": 0.0, "share_of_its_oxygens_on_Hf": 0.64}}, "Si_O_Si_bridges": 48, "oxygens_on_one_Si": 0, "O_O_bonds": 0}, "structure_from_the_learned_potentials": {"cell_angstrom": [10.5, 10.5, 29.0], "elements": "O Si Si O O Si Si O O Si O O Si O O O O O Si O O O O O O O O O Si O O Si O O O Si Si O O O Si O O O Si O O Si O O Si Si Si O Si O O O O Si O O Si Si Si O Si Si O O O O O O Hf O Hf Hf O O O O Hf Hf O Hf O O O O O O Hf Hf O O Hf Hf O O Hf O O Hf Hf O O O O Hf Hf O O Hf O O Hf O O O O O Hf O O Hf O Hf O Hf O O O O Hf O O O Hf O O O O Hf Li O O O O O O O O Ta O O Ta O Ta O Ta O O Ta O Ta Li O", "tags": "011101000001011010001111010101010000000011110111101000111001010111011001112211222121221112221211221122122221111211211122121212111222221211221121111111111111111111111111", "positions_angstrom": [[0.079, 10.281, 7.557], [7.51, 2.808, 11.458], [7.017, 5.577, 10.664], [1.221, 3.595, 9.706], [1.404, 2.57, 7.354], [6.51, 3.247, 8.936], [5.028, 10.358, 6.922], [2.867, 2.865, 5.243], [10.083, 4.404, 7.577], [9.795, 4.608, 5.966], [2.537, 8.238, 8.326], [7.638, 2.53, 9.866], [1.362, 2.436, 5.732], [0.789, 7.572, 12.334], [4.521, 0.41, 10.86], [9.0, 10.304, 5.398], [7.854, 6.885, 10.212], [5.268, 10.115, 8.501], [1.043, 3.939, 8.153], [8.203, 4.44, 5.614], [8.66, 9.151, 9.057], [5.699, 6.159, 11.4], [0.727, 2.342, 11.854], [0.659, 8.928, 10.066], [4.459, 1.349, 6.618], [9.232, 7.643, 15.376], [0.972, 0.906, 5.342], [4.493, 8.222, 10.144], [0.024, 10.211, 5.92], [1.573, 4.822, 11.989], [4.045, 9.175, 6.389], [4.692, 2.034, 10.919], [6.815, 3.069, 7.398], [0.403, 8.743, 5.399], [2.076, 5.134, 7.758], [9.358, 0.05, 8.61], [3.682, 5.298, 7.98], [0.218, 3.483, 5.205], [10.279, 6.094, 5.516], [7.656, 1.917, 5.279], [4.354, 6.706, 10.69], [0.222, 10.401, 12.177], [7.715, 4.441, 11.641], [3.287, 2.78, 11.316], [0.621, 7.326, 6.139], [3.94, 5.597, 9.561], [2.272, 2.586, 14.431], [5.208, 9.668, 10.047], [6.674, 9.371, 10.679], [2.228, 7.192, 5.928], [0.087, 8.867, 11.609], [4.264, 2.882, 6.089], [7.805, 0.562, 6.143], [8.265, 0.832, 7.688], [10.102, 1.246, 11.472], [5.112, 2.587, 9.447], [6.594, 4.828, 9.29], [6.435, 10.212, 6.139], [4.238, 3.925, 7.347], [1.658, 6.402, 11.568], [4.31, 6.599, 7.227], [1.237, 6.491, 9.995], [3.308, 7.849, 6.937], [1.775, 3.394, 11.207], [1.133, 7.783, 8.997], [9.827, 0.922, 9.909], [7.058, 3.302, 5.827], [7.998, 8.496, 10.379], [3.202, 6.782, 11.806], [5.545, 3.432, 5.21], [0.199, 7.421, 7.723], [4.404, 0.493, 20.144], [9.33, 7.734, 20.044], [2.056, 1.73, 19.027], [4.174, 3.72, 22.269], [0.292, 3.723, 23.744], [7.491, 8.568, 19.767], [3.366, 7.607, 18.282], [5.59, 5.475, 21.786], [3.06, 5.47, 21.981], [2.734, 0.218, 23.792], [10.406, 9.107, 17.642], [6.838, 1.969, 23.37], [0.588, 5.401, 18.073], [8.311, 5.47, 21.982], [6.839, 8.968, 23.37], [0.125, 4.525, 14.454], [7.372, 8.345, 17.767], [6.096, 8.779, 14.868], [7.983, 7.218, 23.793], [5.543, 3.723, 23.741], [5.587, 1.973, 21.784], [3.041, 3.507, 18.607], [1.589, 8.967, 23.371], [2.415, 8.447, 16.422], [9.354, 3.558, 20.09], [1.589, 5.469, 23.372], [4.176, 7.22, 22.271], [7.224, 1.955, 17.861], [7.786, 2.455, 15.392], [1.589, 1.969, 23.37], [0.293, 0.222, 23.743], [9.72, 2.24, 17.857], [9.426, 3.72, 22.27], [9.425, 7.221, 22.27], [0.292, 7.224, 23.746], [0.338, 1.974, 21.786], [10.357, 1.549, 15.124], [10.076, 0.21, 20.034], [4.316, 9.282, 15.638], [5.498, 5.384, 19.642], [3.061, 8.969, 21.982], [6.316, 4.76, 17.7], [8.128, 3.737, 18.49], [7.984, 0.218, 23.792], [2.378, 9.287, 19.222], [5.869, 2.217, 16.313], [4.177, 3.789, 20.177], [2.734, 7.216, 23.794], [3.06, 1.971, 21.98], [4.602, 2.112, 18.044], [8.31, 8.97, 21.981], [3.393, 0.309, 18.45], [2.735, 3.719, 23.795], [1.387, 7.042, 18.844], [9.424, 0.22, 22.268], [7.142, 0.067, 19.889], [6.037, 1.649, 19.761], [8.254, 10.142, 16.027], [4.174, 0.22, 22.269], [5.542, 0.224, 23.742], [0.34, 5.474, 21.787], [8.311, 1.971, 21.98], [5.542, 7.223, 23.745], [0.432, 8.881, 19.612], [0.339, 8.973, 21.786], [4.201, 7.046, 20.001], [3.324, 5.475, 15.036], [6.839, 5.469, 23.371], [5.589, 8.973, 21.787], [5.132, 0.599, 15.722], [6.825, 6.774, 19.875], [7.985, 3.719, 23.794], [0.222, 2.118, 19.679], [9.618, 3.013, 13.98], [5.11, 3.772, 15.436], [5.981, 2.398, 11.902], [6.74, 3.628, 19.927], [0.828, 6.318, 16.248], [9.201, 5.195, 17.64], [2.403, 0.68, 16.583], [4.592, 7.298, 16.546], [4.525, 9.359, 17.727], [1.798, 0.725, 14.885], [0.614, 9.629, 14.834], [1.73, 3.947, 16.953], [1.847, 4.332, 15.1], [8.735, 1.946, 12.15], [0.545, 8.276, 16.116], [1.318, 4.079, 19.44], [5.193, 5.511, 16.227], [8.989, 8.658, 11.64], [3.898, 5.364, 17.981], [8.933, 1.319, 16.302], [3.131, 10.155, 14.159], [7.501, 8.168, 15.938], [9.509, 5.703, 15.533], [6.81, 6.306, 15.606]]}, "structure_after_r2SCAN": {"cell_angstrom": [10.5, 10.5, 29.0], "elements": "O Si Si O O Si Si O O Si O O Si O O O O O Si O O O O O O O O O Si O O Si O O O Si Si O O O Si O O O Si O O Si O O Si Si Si O Si O O O O Si O O Si Si Si O Si Si O O O O O O Hf O Hf Hf O O O O Hf Hf O Hf O O O O O O Hf Hf O O Hf Hf O O Hf O O Hf Hf O O O O Hf Hf O O Hf O O Hf O O O O O Hf O O Hf O Hf O Hf O O O O Hf O O O Hf O O O O Hf Li O O O O O O O O Ta O O Ta O Ta O Ta O O Ta O Ta Li O", "tags": "011101000001011010001111010101010000000011110111101000111001010111011001112211222121221112221211221122122221111211211122121212111222221211221121111111111111111111111111", "positions_angstrom": [[0.079, 10.281, 7.557], [7.509, 2.796, 11.432], [7.016, 5.568, 10.653], [1.232, 3.593, 9.688], [1.404, 2.57, 7.354], [6.5, 3.237, 8.934], [5.028, 10.358, 6.922], [2.867, 2.865, 5.243], [10.083, 4.404, 7.577], [9.795, 4.608, 5.966], [2.537, 8.238, 8.326], [7.64, 2.515, 9.842], [1.362, 2.436, 5.732], [0.739, 7.478, 12.321], [4.518, 0.399, 10.856], [9.0, 10.304, 5.398], [7.857, 6.868, 10.18], [5.268, 10.115, 8.501], [1.043, 3.939, 8.153], [8.203, 4.44, 5.614], [8.672, 9.135, 9.03], [5.702, 6.154, 11.39], [0.728, 2.275, 11.754], [0.668, 8.896, 10.104], [4.459, 1.349, 6.618], [8.546, 7.018, 15.278], [0.972, 0.906, 5.342], [4.466, 8.218, 10.168], [0.024, 10.211, 5.92], [1.508, 4.764, 11.983], [4.045, 9.175, 6.389], [4.684, 2.023, 10.907], [6.815, 3.069, 7.398], [0.403, 8.743, 5.399], [2.076, 5.134, 7.758], [9.358, 0.05, 8.61], [3.682, 5.298, 7.98], [0.218, 3.483, 5.205], [10.279, 6.094, 5.516], [7.656, 1.917, 5.279], [4.344, 6.694, 10.706], [0.195, 10.363, 12.248], [7.719, 4.423, 11.606], [3.285, 2.776, 11.293], [0.621, 7.326, 6.139], [3.943, 5.596, 9.556], [1.595, 1.994, 14.395], [5.2, 9.654, 10.05], [6.676, 9.348, 10.642], [2.228, 7.192, 5.928], [0.077, 8.81, 11.65], [4.264, 2.882, 6.089], [7.805, 0.562, 6.143], [8.265, 0.832, 7.688], [10.085, 1.204, 11.487], [5.106, 2.563, 9.427], [6.58, 4.817, 9.28], [6.435, 10.212, 6.139], [4.238, 3.925, 7.347], [1.638, 6.338, 11.567], [4.31, 6.599, 7.227], [1.258, 6.459, 9.98], [3.308, 7.849, 6.937], [1.763, 3.359, 11.188], [1.138, 7.767, 9.011], [9.825, 0.87, 9.926], [7.058, 3.302, 5.827], [8.002, 8.477, 10.351], [3.183, 6.718, 11.816], [5.545, 3.432, 5.21], [0.199, 7.421, 7.723], [3.684, -0.137, 20.024], [8.623, 7.112, 19.893], [1.345, 1.101, 18.879], [3.443, 3.081, 22.149], [-0.439, 3.084, 23.623], [6.778, 7.947, 19.668], [2.672, 6.974, 18.14], [4.858, 4.836, 21.666], [2.328, 4.83, 21.861], [2.003, -0.421, 23.672], [9.75, 8.552, 17.49], [6.106, 1.33, 23.249], [-0.114, 4.757, 17.919], [7.58, 4.831, 21.861], [6.107, 8.329, 23.249], [-0.514, 3.924, 14.212], [6.651, 7.685, 17.659], [5.414, 8.135, 14.742], [7.252, 6.579, 23.673], [4.812, 3.084, 23.621], [4.856, 1.334, 21.664], [2.342, 2.874, 18.472], [0.858, 8.328, 23.251], [1.738, 7.798, 16.267], [8.651, 2.927, 19.972], [0.857, 4.83, 23.252], [3.444, 6.581, 22.15], [6.529, 1.325, 17.755], [7.152, 1.83, 15.31], [0.857, 1.33, 23.249], [-0.439, -0.417, 23.622], [9.024, 1.594, 17.769], [8.694, 3.081, 22.149], [8.693, 6.582, 22.149], [-0.439, 6.585, 23.625], [-0.394, 1.334, 21.666], [9.683, 0.887, 15.07], [9.372, -0.425, 19.9], [3.634, 8.665, 15.498], [4.787, 4.763, 19.539], [2.33, 8.33, 21.861], [5.651, 4.177, 17.612], [7.428, 3.105, 18.382], [7.253, -0.421, 23.672], [1.671, 8.634, 19.103], [5.185, 1.571, 16.2], [3.466, 3.148, 20.046], [2.002, 6.577, 23.674], [2.329, 1.332, 21.86], [3.901, 1.466, 17.907], [7.579, 8.331, 21.861], [2.671, -0.339, 18.35], [2.003, 3.08, 23.675], [0.66, 6.43, 18.62], [8.693, -0.419, 22.148], [6.413, -0.552, 19.77], [5.312, 1.032, 19.649], [7.537, 9.492, 15.931], [3.442, -0.419, 22.148], [4.811, -0.415, 23.622], [-0.392, 4.835, 21.667], [7.579, 1.332, 21.859], [4.81, 6.584, 23.625], [-0.282, 8.259, 19.484], [-0.392, 8.334, 21.665], [3.457, 6.404, 19.872], [2.689, 4.859, 14.872], [6.108, 4.83, 23.251], [4.858, 8.334, 21.666], [4.465, -0.02, 15.539], [6.085, 6.177, 19.813], [7.253, 3.08, 23.674], [-0.472, 1.493, 19.574], [8.914, 2.407, 14.12], [4.467, 3.141, 15.322], [5.978, 2.396, 11.871], [6.034, 3.005, 19.814], [0.156, 5.653, 16.053], [8.518, 4.52, 17.476], [1.739, 0.013, 16.437], [3.928, 6.668, 16.425], [3.814, 8.745, 17.576], [1.126, 0.114, 14.743], [-0.067, 8.97, 14.671], [1.047, 3.337, 16.816], [1.169, 3.789, 14.98], [8.685, 1.866, 12.126], [-0.127, 7.652, 15.986], [0.613, 3.451, 19.29], [4.546, 4.884, 16.121], [8.977, 8.647, 11.618], [3.216, 4.724, 17.853], [8.248, 0.654, 16.238], [2.443, 9.526, 14.006], [6.813, 7.546, 15.836], [8.864, 5.106, 15.309], [6.136, 5.66, 15.456]]}, "run_times": ["melt and quench of 2 cells with the learned potential PET-MAD, 64 runs (168 atoms): 2,199 to 11,601 s each on 4 vCPUs (AMD EPYC, Intel Xeon).", "r²SCAN relaxation, 127 runs (168 atoms): 124 to 690 s each on 16 vCPUs (AMD EPYC, Intel Xeon).", "HSE06 single point, 4 runs (168 atoms): 436 to 1,161 s each on 16 vCPUs (AMD EPYC, Intel Xeon)."]}